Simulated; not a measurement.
{"series": "Reduction of Cu(II) with n × benzotriazole, at a net charge of +2, to Cu(I), with no proton", "what_changes": "the number of ligands, n", "about": "These values are gathered from the members' own records, and the series may have further members that aren't given here. A pair of members is compared in the methods that have both. The methods disagree on it if two put it in opposite orders, each by more than any stated margin, and it's otherwise too close to tell if one is within that margin. Signs are counted likewise. A percentage is null where the mean size is within the margin. Agreement between methods doesn't show that they're right.", "quantities": [{"quantity": "standard potential against the hydrogen electrode, in V, with 12 outer waters", "methods_and_checks": ["Single points in def2-TZVPD and SMD water, with any CCSD(T) in a local approximation (DLPNO) and near its basis limit, on B3LYP-D4's structures and vibrations of the lowest forms that a learned potential proposed, at 25 °C. Any CCSD(T) has ωB97M-V's outer waters. All methods share their arrangements, which scatter by about 6 kJ/mol a solute, so small differences between members may be chance. Against 76 potentials that were measured, or follow from measured constants, ωB97M-V's values with 12 outer waters were 0.20 V off on average (34% of their mean size), with a mean error of +0.12. The other methods' average misses were: PBE0-D3(BJ) 0.19, r²SCAN-D4 0.31, CCSD(T) 0.08 (on 12). Between like-charged cases that differ only in the ion or the ligand, the 104 changes were off by 35% of their measured mean size, and 96% of the 83 of 0.2 V or more had the right sign. Within one oxidation state, the 46 changes were off by 14% of their measured mean size, and 100% of the 35 of 0.2 V or more had the right sign. The check of ωB97M-V, whose marks were 0.3 V, 50% and 85%, was passed."], "members": [{"member": "n = 1", "note": "[Cu(C₆H₅N₃)(H₂O)₅]²⁺ + e⁻ ⇌ [Cu(C₆H₅N₃)(H₂O)₂]⁺ + 3 H₂O. Its record lists a doubt.", "ωB97M-V": 0.3, "PBE0-D3(BJ)": 0.57, "r²SCAN-D4": 0.33}, {"member": "n = 2", "note": "[Cu(C₆H₅N₃)₂(H₂O)₄]²⁺ + e⁻ ⇌ [Cu(C₆H₅N₃)₂(H₂O)₂]⁺ + 2 H₂O.", "ωB97M-V": 0.27, "PBE0-D3(BJ)": 0.56, "r²SCAN-D4": 0.37}], "agreement": {"margin": 0.05, "all methods": {"on_each_member's_sign": {"agree": 2, "disagree": 0}, "on_each_pair's_order": {"agree": 0, "disagree": 0, "too_close_to_tell": 1}}, "PBE0-D3(BJ) against ωB97M-V": {"on_each_member's_sign": {"agree": 2, "disagree": 0}, "on_each_pair's_order": {"agree": 0, "disagree": 0, "too_close_to_tell": 1}, "mean_difference": 0.28, "mean_absolute_difference_as_percent_of_the_mean_size": 98.2, "mean_absolute_difference_in_changes_between_members_as_percent_of_their_mean_size": null}, "r²SCAN-D4 against ωB97M-V": {"on_each_member's_sign": {"agree": 2, "disagree": 0}, "on_each_pair's_order": {"agree": 0, "disagree": 0, "too_close_to_tell": 1}, "mean_difference": 0.065, "mean_absolute_difference_as_percent_of_the_mean_size": 22.8, "mean_absolute_difference_in_changes_between_members_as_percent_of_their_mean_size": null}}}, {"quantity": "standard potential against the hydrogen electrode, in V, with no outer waters", "methods_and_checks": ["Single points in def2-TZVPD and SMD water, with any CCSD(T) in a local approximation (DLPNO) and near its basis limit, on B3LYP-D4's structures and vibrations of the lowest forms that a learned potential proposed, at 25 °C. Each species' form was chosen by ωB97M-V, allowing for outer waters, and so needn't be its lowest without them, or in another method. Against 76 potentials that were measured, or follow from measured constants, ωB97M-V's values with no outer waters were 0.47 V off on average (83% of their mean size), with a mean error of +0.43. The other methods' average misses were: PBE0-D3(BJ) 0.36, r²SCAN-D4 0.27, LC-ωPBE-D3(BJ) 0.44, CCSD(T) 0.29 (on 12). Between like-charged cases that differ only in the ion or the ligand, the 104 changes were off by 29% of their measured mean size, and 99% of the 83 of 0.2 V or more had the right sign. Within one oxidation state, the 46 changes were off by 18% of their measured mean size, and 100% of the 35 of 0.2 V or more had the right sign. The check of ωB97M-V, whose marks were 0.3 V, 50% and 85%, was missed."], "members": [{"member": "n = 1", "note": "[Cu(C₆H₅N₃)(H₂O)₅]²⁺ + e⁻ ⇌ [Cu(C₆H₅N₃)(H₂O)₂]⁺ + 3 H₂O. Its record lists a doubt.", "ωB97M-V": 0.88, "PBE0-D3(BJ)": 0.73, "r²SCAN-D4": 0.55, "LC-ωPBE-D3(BJ)": 0.98}, {"member": "n = 2", "note": "[Cu(C₆H₅N₃)₂(H₂O)₄]²⁺ + e⁻ ⇌ [Cu(C₆H₅N₃)₂(H₂O)]⁺ + 3 H₂O.", "ωB97M-V": 0.86, "PBE0-D3(BJ)": 0.76, "r²SCAN-D4": 0.6, "LC-ωPBE-D3(BJ)": 0.94}], "agreement": {"margin": 0.05, "all methods": {"on_each_member's_sign": {"agree": 2, "disagree": 0}, "on_each_pair's_order": {"agree": 0, "disagree": 0, "too_close_to_tell": 1}}, "PBE0-D3(BJ) against ωB97M-V": {"on_each_member's_sign": {"agree": 2, "disagree": 0}, "on_each_pair's_order": {"agree": 0, "disagree": 0, "too_close_to_tell": 1}, "mean_difference": -0.125, "mean_absolute_difference_as_percent_of_the_mean_size": 14.4, "mean_absolute_difference_in_changes_between_members_as_percent_of_their_mean_size": null}, "r²SCAN-D4 against ωB97M-V": {"on_each_member's_sign": {"agree": 2, "disagree": 0}, "on_each_pair's_order": {"agree": 0, "disagree": 0, "too_close_to_tell": 1}, "mean_difference": -0.295, "mean_absolute_difference_as_percent_of_the_mean_size": 33.9, "mean_absolute_difference_in_changes_between_members_as_percent_of_their_mean_size": null}, "LC-ωPBE-D3(BJ) against ωB97M-V": {"on_each_member's_sign": {"agree": 2, "disagree": 0}, "on_each_pair's_order": {"agree": 0, "disagree": 0, "too_close_to_tell": 1}, "mean_difference": 0.09, "mean_absolute_difference_as_percent_of_the_mean_size": 10.3, "mean_absolute_difference_in_changes_between_members_as_percent_of_their_mean_size": null}}}]}